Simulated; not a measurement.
{"formula": "SrAu11Ga", "space_group": "C2/m", "property": "electric field gradients and quadrupole couplings", "method": {"name": "r²SCAN", "program": "dft", "known_error": "These runs use's own PAW data, which differ from the ground state's."}, "notes": ["The gradients are for atoms at rest. Vzz is the tensor's principal value of largest size. A coupling is the size of eQVzz/h, for the isotope's tabulated quadrupole moment Q (Stone, IAEA, INDC(NDS)-0833, 2021). A site's number counts its element's sites in the structure's order.", "Spin–orbit coupling is left out, which can move the gradients at and beside Au. In our tests it moved some heavy elements' by next to nothing, and Bi's in Bi₂Se₃ by over half."], "caution": "Some of these results are doubtful; see the notes after them.", "values": {"sites": {"Sr": {"Vzz_1e21_V_per_m2": -0.77, "asymmetry": 0.47, "isotope": "87Sr", "quadrupole_coupling_size_MHz": 5.69, "highest_NQR_line_MHz": 0.932}, "Au1": {"Vzz_1e21_V_per_m2": -14.7, "asymmetry": 0.89, "Vzz_axis": "along b", "isotope": "197Au", "quadrupole_coupling_size_MHz": 195, "highest_NQR_line_MHz": 109}, "Au2": {"Vzz_1e21_V_per_m2": 20.2, "asymmetry": 0.8, "Vzz_axis": "at 67° to its shortest bond (to Au)", "isotope": "197Au", "quadrupole_coupling_size_MHz": 267, "highest_NQR_line_MHz": 147}, "Au3": {"Vzz_1e21_V_per_m2": -16.9, "asymmetry": 0.21, "Vzz_axis": "at 35° to its shortest bond (to Ga)", "isotope": "197Au", "quadrupole_coupling_size_MHz": 223, "highest_NQR_line_MHz": 112}, "Au4": {"Vzz_1e21_V_per_m2": -12.9, "asymmetry": 0.6, "Vzz_axis": "at 24° to its shortest bond (to Au)", "isotope": "197Au", "quadrupole_coupling_size_MHz": 170, "highest_NQR_line_MHz": 90.0}, "Ga": {"Vzz_1e21_V_per_m2": -10.1, "asymmetry": 0.21, "isotope": "69Ga", "quadrupole_coupling_size_MHz": 41.7, "highest_NQR_line_MHz": 21.0}}}, "structure": {"cell": {"a": 5.509, "b": 13.277, "c": 7.109, "beta": 106.5}, "sites": [["Sr", "2a", 0, 0, 0], ["Au", "2c", 0, 0, 0.5], ["Au", "4e", 0.25, 0.25, 0], ["Au", "8j", 0.073, 0.3935, 0.2231], ["Au", "8j", 0.1331, 0.1791, 0.349], ["Ga", "2d", 0, 0.5, 0.5]], "relaxed_in": "r²SCAN", "starting_structure": "a calculated one from the Alexandria database"}, "ground_state": {"method": "r²SCAN", "program": "dft", "energy_above_hull_meV_per_atom": 7, "magnetic_order": "none"}, "notes_on_the_results": {"notes": ["By Löwdin's projections in the DFT code, Au1's d orbitals hold 9.70 electrons, and dxy + dx²−y² − (dxz + dyz)/2 − dz² is 0.00, with z along the axis of Vzz; Au2's d orbitals hold 9.73 electrons, and dxy + dx²−y² − (dxz + dyz)/2 − dz² is −0.02, with z along the axis of Vzz; Au3's d orbitals hold 9.72 electrons, and dxy + dx²−y² − (dxz + dyz)/2 − dz² is +0.05, with z along the axis of Vzz. These counts move charge from anions to cations, so they compare only between sites with like neighbours, and to about 0.03 electron. A positive imbalance makes Vzz more positive, but uneven p orbitals, which aren't counted, often outweigh it.", "The gradient at Au1, Au2, Au3 and Au4 is less sure than the known error says. Those of linear gold(I) were 11 to 38% too small, and those of square-planar gold(III) up to 1.9 mm/s off, most of all where the measured one is near zero.", "At Sr and Ga, a coarser mesh of k-points may change the gradient by up to a quarter, or by 0.04 × 10²¹ V/m² where it is small.", "Where the asymmetry is near 1, Vzz's sign and axis say little."]}, "run_times": {"this_property": ["r²SCAN single point with electric field gradients (13 atoms, 756 k-points): 85 s on 16 vCPUs (Intel Xeon).", "r²SCAN single point with electric field gradients on a coarser k-mesh as a check (13 atoms, 420 k-points): 2.9 min on 4 vCPUs (Intel Xeon).", "r²SCAN single point (13 atoms, 420 k-points): 33 s on 16 vCPUs (AMD EPYC).", "Together these used 43 vCPU-minutes."]}}